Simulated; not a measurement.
{"formula": "Sc2Zn3", "space_group": "Cmcm", "property": "Bader charges", "method": {"name": "r²SCAN, with Bader's analysis of the density", "program": "our DFT code", "known_error": "In our tests on over 100 crystals, our DFT code's and VASP's mean charges of an element differed by 0.01 e in the median, and by about 0.3 e at most, in perchlorates, where our DFT code's match a calculation with all the electrons."}, "notes": ["Sites are numbered by element in the order of the structure's list, and are given only where an element's atoms differ by 0.05 e or more.", "A Bader charge is not an oxidation state: in a salt it's usually smaller, and in an alloy it also counts how the atoms share the space.", "Our own script averages the atoms' charges, and gives any maximum of the density on a bond between two like atoms of a non-metal or metalloid to those atoms.", "Electrons between the atoms, as in an electride, count as an atom's unless the density has a maximum there."], "caution": "The crystal's structure or ground state is in some doubt; see the notes after the results.", "values": {"mean_charges_e": {"Sc": 1.44, "Zn": -0.96}, "charges_of_unlike_sites_e": {"Sc1": 1.53, "Sc2": 1.35, "Zn1": -0.85, "Zn2": -0.74, "Zn3": -1.29}, "mean_basin_volumes_Å3": {"Sc": 12.7, "Zn": 21.4}}, "structure": {"cell": {"a": 3.254, "b": 25.725, "c": 4.284}, "sites": [["Sc", "4c", 0, 0.0739, 0.25], ["Sc", "4c", 0, 0.7879, 0.25], ["Zn", "4c", 0, 0.3802, 0.25], ["Zn", "4c", 0, 0.4764, 0.25], ["Zn", "4c", 0, 0.6729, 0.25]], "relaxed_in": "r²SCAN", "starting_structure": "a calculated one from the Alexandria database"}, "ground_state": {"method": "r²SCAN", "program": "our DFT code", "energy_above_hull_meV_per_atom": 34, "magnetic_order": "antiferromagnetic", "kind_of_order_is_decided_in_this_method": false}, "notes_on_the_results": {"notes": ["The remaining notes are on the crystal's structure and ground state.", "The magnetic order is undecided, since the lowest states are too close to rank with confidence. DFT often gives a metal weak moments that the real one lacks, so this one's may not be real."]}, "run_times": {"this_property": ["Our DFT code, r²SCAN single point with Bader charges (20 atoms, 360 k-points, spin-polarised): 96 s on 16 vCPUs (AMD EPYC)."]}}